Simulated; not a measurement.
{"formula": "Li2MnP4O12", "space_group": "Pnma", "property": "electric field gradients and quadrupole couplings", "method": {"name": "r²SCAN+U (U = 1.7 eV on Mn)", "program": "dft", "known_error": "In our tests on 74 crystals, none a known magnet or with a U, 83 quadrupole couplings lay typically 10% from the measured ones, but small ones can be far off, and in four salts with nearly degenerate d orbitals Fe's Mössbauer splittings were mostly 1.6 to 3 times too large."}, "notes": ["The gradients are for atoms at rest. Vzz is the tensor's principal value of largest size. A coupling is the size of eQVzz/h, for the isotope's tabulated quadrupole moment Q (Stone, IAEA, INDC(NDS)-0833, 2021). A site's number counts its element's sites in the structure's order.", "The gradients are those of the magnetic state, whose order, uneven filling of the orbitals or slight distortion can give a site a gradient or an asymmetry that the structure's symmetry forbids. Where it makes a site's atoms differ, the largest is given. An NQR line leaves out the hyperfine field of that order, which would split it.", "The remaining notes are on the crystal's structure and ground state.", "In our tests on oxides of divalent Mn or Ni, the gap in r²SCAN with a U was mostly too narrow, by up to 1.8 eV.", "r²SCAN+U can choose the wrong magnetic order, or give one to a crystal that really has none."], "caution": "Some of these results are doubtful; see the notes after them.", "structure": {"cell": {"a": 9.438, "b": 9.31, "c": 10.093}, "sites": [["Li", "8d", 0.0057, 0.1013, 0.1741], ["Mn", "4c", 0.0121, 0.25, 0.8044], ["P", "4c", 0.2272, 0.25, 0.5154], ["P", "4c", 0.3057, 0.25, 0.1059], ["P", "8d", 0.2081, 0.5367, 0.3877], ["O", "4c", 0.1446, 0.25, 0.6394], ["O", "4c", 0.1495, 0.25, 0.1253], ["O", "4c", 0.3855, 0.25, 0.52], ["O", "4c", 0.4012, 0.25, 0.2228], ["O", "8d", 0.1166, 0.5707, 0.2711], ["O", "8d", 0.135, 0.0587, 0.8781], ["O", "8d", 0.1477, 0.6162, 0.5161], ["O", "8d", 0.1722, 0.1241, 0.4217]], "relaxed_in": "r²SCAN+U (U = 1.7 eV on Mn)", "starting_structure": "a measured one from the Crystallography Open Database"}, "values": {"sites": {"Li": {"Vzz_1e21_V_per_m2": -0.122, "asymmetry": 0.93, "isotope": "7Li", "quadrupole_coupling_size_MHz": 0.118, "highest_NQR_line_MHz": 0.067}, "Mn": {"Vzz_1e21_V_per_m2": -3.7, "asymmetry": 0.89, "Vzz_axis": "towards a neighbouring O", "isotope": "55Mn", "quadrupole_coupling_size_MHz": 29.5, "highest_NQR_line_MHz": 7.95}, "P1": {"Vzz_1e21_V_per_m2": -7.45, "asymmetry": 0.39}, "P2": {"Vzz_1e21_V_per_m2": -8.05, "asymmetry": 0.67}, "P3": {"Vzz_1e21_V_per_m2": -6.89, "asymmetry": 0.58}, "O1": {"Vzz_1e21_V_per_m2": 9.46, "asymmetry": 0.1, "isotope": "17O", "quadrupole_coupling_size_MHz": 5.86, "highest_NQR_line_MHz": 1.75}, "O2": {"Vzz_1e21_V_per_m2": 8.15, "asymmetry": 0.27, "isotope": "17O", "quadrupole_coupling_size_MHz": 5.04, "highest_NQR_line_MHz": 1.49}, "O3": {"Vzz_1e21_V_per_m2": 8.33, "asymmetry": 0.03, "isotope": "17O", "quadrupole_coupling_size_MHz": 5.15, "highest_NQR_line_MHz": 1.55}, "O4": {"Vzz_1e21_V_per_m2": 8.45, "asymmetry": 0.32, "isotope": "17O", "quadrupole_coupling_size_MHz": 5.23, "highest_NQR_line_MHz": 1.54}, "O5": {"Vzz_1e21_V_per_m2": 8.75, "asymmetry": 0.38, "isotope": "17O", "quadrupole_coupling_size_MHz": 5.42, "highest_NQR_line_MHz": 1.58}, "O6": {"Vzz_1e21_V_per_m2": 8.35, "asymmetry": 0.43, "isotope": "17O", "quadrupole_coupling_size_MHz": 5.17, "highest_NQR_line_MHz": 1.5}, "O7": {"Vzz_1e21_V_per_m2": 13.7, "asymmetry": 0.34, "isotope": "17O", "quadrupole_coupling_size_MHz": 8.47, "highest_NQR_line_MHz": 2.49}, "O8": {"Vzz_1e21_V_per_m2": 13.9, "asymmetry": 0.33, "isotope": "17O", "quadrupole_coupling_size_MHz": 8.59, "highest_NQR_line_MHz": 2.52}}}, "ground_state": {"method": "r²SCAN+U", "program": "dft", "energy_above_hull_meV_per_atom": 10, "magnetic_order": "antiferromagnetic"}, "notes_on_the_results": {"notes": ["By Löwdin's projections, Mn's d orbitals hold 5.18 electrons, and dxy + dx²−y² − (dxz + dyz)/2 − dz² is −0.02, with z along the axis of Vzz. These counts move charge from anions to cations, so they compare only between sites with like neighbours, and to about 0.03 electron. A positive imbalance makes Vzz more positive, but uneven p orbitals, which aren't counted, often outweigh it.", "Where the asymmetry is near 1, Vzz's sign and axis say little."]}, "run_times": {"this_property": ["r²SCAN+U single point with electric field gradients (76 atoms, 54 k-points, spin-polarised): 3.4 min on 16 vCPUs (AMD EPYC).", "r²SCAN+U single point (76 atoms, 54 k-points, spin-polarised): 4.9 min on 16 vCPUs (AMD EPYC).", "Together these used 2.2 vCPU-hours."]}}